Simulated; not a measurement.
{"formula": "Mn2MoAl", "space_group": "P4/mmm", "property": "Bader charges", "method": {"name": "r²SCAN, with Bader's analysis of the density", "program": "our DFT code", "known_error": "In our tests on over 100 crystals, our DFT code's and VASP's mean charges of an element differed by 0.01 e in the median, and by about 0.3 e at most, in perchlorates, where our DFT code's match a calculation with all the electrons."}, "notes": ["A Bader charge is not an oxidation state: in a salt it's usually smaller, and in an alloy it also counts how the atoms share the space.", "Our own script averages the atoms' charges, and gives any maximum of the density on a bond between two like atoms of a non-metal or metalloid to those atoms.", "Electrons between the atoms, as in an electride, count as an atom's unless the density has a maximum there.", "The remaining notes are on the crystal's structure and ground state.", "r²SCAN can give a metal moments that are too large, or that the real one lacks, and can choose the wrong order.", "r²SCAN's large moments on Mn made several metals' volumes over 5% too large in our tests."], "values": {"mean_charges_e": {"Mn": -0.08, "Mo": -0.21, "Al": 0.37}, "mean_basin_volumes_Å3": {"Mn": 13.9, "Mo": 17.3, "Al": 13.2}}, "structure": {"cell": {"a": 3.136, "c": 5.928}, "sites": [["Mn", "2g", 0, 0, 0.2437], ["Mo", "1c", 0.5, 0.5, 0], ["Al", "1d", 0.5, 0.5, 0.5]], "relaxed_in": "r²SCAN", "starting_structure": "a calculated one from the Open Quantum Materials Database"}, "ground_state": {"method": "r²SCAN", "program": "our DFT code", "energy_above_hull_meV_per_atom": 125, "magnetic_order": "ferrimagnetic"}, "notes_on_the_results": {"notes": ["The remaining notes are on the crystal's structure and ground state.", "Another structure of this formula, one built by analogy with a form of Mn₂WAl, in space group Fm-3m, lies 52 meV per atom below the crystal."]}, "run_times": {"this_property": ["Our DFT code, r²SCAN single point with Bader charges (4 atoms, 3,584 k-points, spin-polarised): 46 s on 4 vCPUs (AMD EPYC)."]}}